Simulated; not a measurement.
{"formula": "Cs2PdPu3O12", "space_group": "C2/m", "property": "effective masses", "method": {"name": "r²SCAN without spin–orbit coupling or phonons, as the bare bands' conductivity masses, averaged over each edge's carriers at 300 K", "program": "The DFT code and BoltzTraP2 26.3.1", "known_error": "We have no test on magnets or on f bands, whose masses depend strongly on the functional."}, "notes": ["A carrier's mass is the harmonic mean over directions.", "The distance to the next band is the least at one k-point, among the states within 0.1 eV of the edge.", "A density-of-states mass is that of one band with both spins which would hold as many carriers.", "The moments are held in their order, which a real crystal may have lost at 300 K. Another order, even of nearly the same energy, can halve or double a heavy mass.", "In reality an actinide's 5f bands are much changed by spin–orbit coupling and by correlation, which are left out, so the figures for any edge that is made of them are only a rough guide.", "Coordinates of k are in the reciprocal axes of the conventional cell.", "The remaining notes are on the crystal's structure and ground state.", "A partly filled 5f shell has several states in r²SCAN, and a calculation can end in one that is up to 0.1 eV per atom above the lowest, with another gap and another ranking of the magnetic orders. An order of the 5f electrons can distort a crystal far more here than it really does: in our tests it strained a cubic one by 3.5%.", "r²SCAN puts the filled 5f levels of plutonium too high and the empty ones too low, so the real gap may be much wider than r²SCAN's, as it was by 1.5 to 2 eV in our tests of three dioxides.", "r²SCAN can choose the wrong magnetic order, or give one to a crystal that really has none."], "caution": "Some of these results are doubtful; see the notes after them.", "values": {"electron_mass_mₑ": 2.8, "electron_masses_by_direction_mₑ": {"at 6° from a": 1.4, "along b": 3.8, "at 6° from the normal to the ab plane": 9.4}, "electron_density_of_states_mass_mₑ": 3.4, "effective_density_of_conduction_states_at_300_K_per_cm3": 1.6e+20, "conduction_bottom_at": "near k = (1.05, 0, −0.33)", "distance_to_the_next_conduction_band_of_its_spin_eV": 0.21, "distance_to_the_conduction_bottom_of_the_other_spin_eV": 0.1, "hole_mass_mₑ": 0.35, "hole_masses_by_direction_mₑ": {"along a": 0.14, "along b": 0.6, "normal to the ab plane": 18}, "hole_density_of_states_mass_mₑ": 0.56, "effective_density_of_valence_states_at_300_K_per_cm3": 1e+19, "valence_top_at": "Γ", "distance_to_the_next_valence_band_of_its_spin_eV": 0.52, "distance_to_the_valence_top_of_the_other_spin_eV": 1.01}, "structure": {"cell": {"a": 12.61, "b": 7.823, "c": 7.49, "beta": 121.57}, "sites": [["Cs", "4i", 0.3679, 0, 0.616], ["Pd", "2a", 0, 0, 0], ["Pu", "2c", 0, 0, 0.5], ["Pu", "4e", 0.25, 0.25, 0], ["O", "4i", 0.0612, 0, 0.3017], ["O", "4i", 0.3201, 0, 0.0759], ["O", "8j", 0.1256, 0.1795, 0.6662], ["O", "8j", 0.1266, 0.1926, 0.0623]], "relaxed_in": "r²SCAN", "starting_structure": "a calculated one from the Alexandria database"}, "ground_state": {"method": "r²SCAN", "program": "dft", "energy_above_hull_meV_per_atom": 72, "magnetic_order": "ferrimagnetic", "kind_of_order_is_decided_in_this_method": false}, "notes_on_the_results": {"notes": ["HSE06 puts the conduction bottom at zone-boundary point k = (1, 0, −0.5), so the electrons' masses may differ from these.", "The gap of these bands, 0.13 eV, is well under HSE06's, 0.92, but HSE06 can overstate the gaps of such compounds, so either may be the nearer.", "The real crystal may be a metal, without these band edges.", "The remaining notes are on the crystal's structure and ground state.", "The crystal's relaxation began in space group R-3m with 18 atoms in the primitive cell, and didn't keep that symmetry.", "The ground state's moments on plutonium are the spins alone, without the orbital moments that spin–orbit coupling brings. The real moments on plutonium, and their order, may be quite different, or they may vanish.", "Against the structure on which the magnetic orders were first compared, the lowest one's relaxation strains the crystal by up to 1.1% and shifts atoms by up to 0.13 Å.", "The magnetic order is in doubt, since the runs that ranked the orders may have filled the orbitals differently."]}, "run_times": {"this_property": ["r²SCAN single point with band energies, 7 runs (18 atoms, 5×5×5 k-mesh, spin-polarised): from 60 s (bands at 1 k-point) to 4.2 min (bands at 320 k-points) on 16 vCPUs (Intel Xeon), summing to 14 min.", "BoltzTraP2, band interpolation and Boltzmann transport (18 atoms, 7 bands, 698 irreducible k-points): 35 s on 4 vCPUs (AMD EPYC).", "Together these used 3.8 vCPU-hours."]}}